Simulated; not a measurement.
{"formula": "Ni7AlSb2As2", "space_group": "I4/mmm", "property": "plasma frequency and Fermi velocity", "method": {"name": "r²SCAN", "program": "The DFT code and BoltzTraP2 26.3.1", "known_error": "In our tests on 28 metals, its plasma frequencies missed the measured ones by 13% in the median and were mostly too high, most of all in the magnets Fe and FeSn, at 1.7 and 2.6 times the measured."}, "notes": ["BoltzTraP2 interpolated the bands from 1907 irreducible k-points. The sums over the Fermi surface are at 300 K, without spin–orbit coupling. The plasma frequency is Drude's, unscreened. All electrons are taken to have one mean free path λ, which isn't calculated. Correlations that make electrons heavier are left out."], "structure": {"cell": {"a": 3.588, "c": 28.146}, "sites": [["Ni", "2a", 0, 0, 0], ["Ni", "4e", 0, 0, 0.1955], ["Ni", "8g", 0, 0.5, 0.062], ["Al", "2b", 0, 0, 0.5], ["Sb", "4e", 0, 0, 0.288], ["As", "4e", 0, 0, 0.113]], "relaxed_in": "r²SCAN", "starting_structure": "a calculated one from the Alexandria database"}, "values": {"plasma_frequency_eV": 4.22, "rms_fermi_velocity_1e5_m_per_s": 5.76, "resistivity_times_mean_free_path_1e-16_ohm_m2": 17.3, "lowest_plasma_frequency_eV": 2.01, "highest_plasma_frequency_eV": 4.97, "resistivity_times_mean_free_path_along_best_axis_1e-16_ohm_m2": 12.8, "resistivity_times_mean_free_path_along_worst_axis_1e-16_ohm_m2": 57.1}, "ground_state": {"method": "r²SCAN", "program": "dft", "energy_above_hull_meV_per_atom": 55, "magnetic_order": "none"}, "notes_on_the_results": {"notes": ["The plasma frequency is 4.97 eV in the ab plane and 2.01 along c, with a root mean square of 4.22. On their own k-mesh, these sums have 0.31 states per eV and atom at the Fermi level.", "The resistivity times λ is 12.8 × 10⁻¹⁶ Ω m² in the ab plane and 57.1 along c, with a harmonic mean of 17.3."]}, "run_times": {"this_property": ["r²SCAN single point with band energies (12 atoms, 256 k-points, bands at 51 k-points): 22 s on 4 vCPUs (Intel Xeon).", "r²SCAN single point with band energies, 10 runs (12 atoms, 256 k-points): from 10 s (bands at 289 k-points) to 34 s (bands at 320 k-points) on 16 vCPUs, summing to 3.8 min.", "BoltzTraP2, band interpolation and Boltzmann transport, 5 runs (12 atoms, 13 bands): from 5 s (51 irreducible k-points) to 32 s (1,907 irreducible k-points) on 4 vCPUs (AMD EPYC), summing to 55 s.", "Together these used 66 vCPU-minutes."]}}